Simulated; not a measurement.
{"material": "amorphous P₀.₈La₀.₂O₂.₃ on GaN", "family": "amorphous insulators on GaN and silicon carbide", "design": {"channel": "GaN", "host": "P", "guest": "La", "share": 0.2, "nitrogen": 0}, "what": "one cell of amorphous P₀.₈La₀.₂O₂.₃", "formula": "La6O69P24", "method": "Quenched from the melt with the learned potential PET-MAD, which also gave the vibrations, and relaxed with its cell in r²SCAN (our DFT code). The gap with vibrations is from one snapshot, so its difference from the gap at rest is noisy. A gap is at Γ. It passes over one filled level for every 20 anions, and up to as many empty ones that are spread over fewer than ten atoms. The optical permittivity is from r²SCAN in VASP.", "check_against_measurements": {"summary": "Barriers for holes were compared with 18 photoemission values from three groups, mostly of simple oxides on GaN. A change of insulator within one group's values was 0.63 eV off, against 1.03 eV for predicting no change, but among the metal oxides alone it was hardly better than predicting no change. Barriers for electrons failed the same check (1.6 eV off, no better than no change), and oxynitrides, the interface's own dipole and the other properties are unchecked.", "properties": {"barrier for holes": {"bar": "missed, with an error in a change of 0.63 eV, where 0.5 was allowed and predicting no change gives 1.03", "least_change_taken_as_resolved": "0.65 eV"}}, "failed": {"barrier for electrons": "an error in a change of 1.63 eV, against a bar of 0.50 and 1.60 for predicting no change"}}, "known_limit": "Against 12 measured cases on GaN and SiC, ten of this method's conduction edges were within about 0.8 eV, as often high as low. MgO's was about 3 eV too low, and that of an oxide of Al and Ti 1.5 eV too high. So a change in the barrier for electrons between insulators was no better than predicting none.", "caveats": ["By our own rule, a cell is partly crystallised if its cations' strongest Bragg peak is over half a perfect crystal's. Glassy ones have 0.15 to 0.4 of it, and some lie between.", "The hybrid's gaps of these glasses can miss those of real films by about 2 eV either way. Silica's is 9.9 eV against a measured 8.9 (Afanas'ev and Stesmans, 2000), and MgO's barriers on GaN are 2.3 eV for holes and 0.1 for electrons, against a measured 1.2 and 2.8 (Supardan and colleagues, 2019)."], "quench_ps": 14.1, "partly_crystallised": false, "density_g_cm3": 2.653, "optical_permittivity_zz": 2.234, "gap_ev": {"r2scan": 5.062, "hse06": 6.596, "dielectric_dependent_pbe0": 9.391, "dielectric_dependent_pbe0_with_vibrations": 9.193}, "cations": {"La": {"anions_around": 7.0, "median_bond_angstrom": 2.442}, "P": {"anions_around": 4.0, "median_bond_angstrom": 1.559}}, "largest_force_left_ev_angstrom": 0.033, "structure_from_learned_potential": {"lattice_angstrom": [[11.885, 0.0, 0.0], [0.0, 11.885, 0.0], [0.0, 0.0, 11.885]], "sites_fractional": [["O", 0.332, 0.2154, 0.3488], ["P", 0.0718, 0.727, 0.5405], ["P", 0.3105, 0.8207, 0.5799], ["O", 0.0075, 0.7885, 0.6285], ["O", 0.379, 0.8202, 0.457], ["O", 0.7779, 0.795, 0.392], ["O", 0.8811, 0.3434, 0.2431], ["La", 0.8962, 0.7137, 0.258], ["O", 0.842, 0.7981, 0.9735], ["O", 0.0642, 0.4973, 0.7659], ["P", 0.4619, 0.9071, 0.4049], ["O", 0.3442, 0.8642, 0.8837], ["O", 0.9125, 0.168, 0.3624], ["O", 0.533, 0.5541, 0.1012], ["O", 0.0652, 0.6117, 0.9472], ["P", 0.1606, 0.7802, 0.1335], ["O", 0.8002, 0.2585, 0.0021], ["O", 0.6403, 0.3431, 0.8814], ["P", 0.3584, 0.3026, 0.2653], ["O", 0.6128, 0.5943, 0.9074], ["O", 0.3338, 0.2516, 0.1383], ["P", 0.9769, 0.2629, 0.3077], ["O", 0.8572, 0.9874, 0.5834], ["O", 0.7639, 0.3728, 0.4219], ["P", 0.2509, 0.7805, 0.9019], ["O", 0.2044, 0.2274, 0.6922], ["O", 0.9044, 0.6328, 0.8046], ["O", 0.4624, 0.1149, 0.6501], ["P", 0.6353, 0.5675, 0.0277], ["O", 0.1366, 0.4421, 0.0579], ["P", 0.7353, 0.7894, 0.0439], ["O", 0.8591, 0.5408, 0.3383], ["O", 0.1765, 0.8256, 0.0107], ["O", 0.4669, 0.0173, 0.4593], ["O", 0.2889, 0.4208, 0.7394], ["O", 0.3164, 0.4196, 0.2601], ["O", 0.0704, 0.0571, 0.5603], ["P", 0.0439, 0.4932, 0.6303], ["O", 0.3773, 0.7477, 0.6556], ["O", 0.2386, 0.0033, 0.3492], ["O", 0.31, 0.0397, 0.1463], ["P", 0.9722, 0.0745, 0.6366], ["La", 0.9652, 0.8375, 0.8217], ["O", 0.253, 0.8495, 0.2028], ["O", 0.5737, 0.8396, 0.3919], ["P", 0.2427, 0.3377, 0.6458], ["P", 0.3838, 0.138, 0.0915], ["O", 0.4567, 0.5501, 0.751], ["P", 0.2983, 0.9604, 0.2508], ["O", 0.3213, 0.3243, 0.5492], ["O", 0.6684, 0.2915, 0.6703], ["P", 0.5979, 0.2825, 0.771], ["O", 0.5833, 0.1565, 0.8131], ["O", 0.687, 0.8646, 0.564], ["P", 0.7011, 0.3283, 0.0004], ["O", 0.7252, 0.6508, 0.0783], ["O", 0.5988, 0.2842, 0.0781], ["O", 0.1027, 0.6031, 0.5876], ["O", 0.4956, 0.3134, 0.2559], ["O", 0.7556, 0.8345, 0.1608], ["P", 0.7528, 0.9443, 0.6477], ["P", 0.8624, 0.4175, 0.3563], ["O", 0.1997, 0.7677, 0.5306], ["P", 0.5473, 0.0603, 0.7223], ["O", 0.4782, 0.3348, 0.7548], ["La", 0.501, 0.7512, 0.83], ["O", 0.9689, 0.5603, 0.135], ["P", 0.4086, 0.445, 0.7959], ["La", 0.7609, 0.1898, 0.4867], ["O", 0.6713, 0.0517, 0.6543], ["La", 0.3267, 0.5215, 0.0804], ["P", 0.698, 0.8823, 0.4284], ["P", 0.0345, 0.5118, 0.042], ["O", 0.6735, 0.1974, 0.2672], ["O", 0.3916, 0.1302, 0.9709], ["O", 0.9502, 0.4602, 0.9419], ["O", 0.9087, 0.1836, 0.6237], ["P", 0.9862, 0.5549, 0.8545], ["O", 0.9816, 0.024, 0.7531], ["O", 0.3092, 0.669, 0.9338], ["P", 0.5784, 0.2286, 0.1976], ["O", 0.4993, 0.1252, 0.1617], ["O", 0.7091, 0.0034, 0.4031], ["O", 0.7726, 0.884, 0.7542], ["O", 0.6268, 0.8162, 0.9836], ["La", 0.2777, 0.1174, 0.5296], ["O", 0.0829, 0.2444, 0.2492], ["O", 0.1332, 0.403, 0.5995], ["O", 0.3922, 0.4311, 0.9203], ["O", 0.979, 0.3661, 0.4039], ["O", 0.0471, 0.8138, 0.1724], ["O", 0.0263, 0.7212, 0.4245], ["O", 0.534, 0.9483, 0.7741], ["O", 0.1996, 0.6619, 0.1474], ["O", 0.2899, 0.9391, 0.613], ["O", 0.7122, 0.4539, 0.0376], ["O", 0.9275, 0.4759, 0.6001], ["O", 0.1601, 0.7759, 0.8134], ["O", 0.4235, 0.9201, 0.2769]]}, "structure_after_r2scan": {"lattice_angstrom": [[11.356, 0.425, 0.255], [0.425, 12.893, 0.377], [0.255, 0.377, 11.493]], "sites_fractional": [["O", 0.2778, 0.212, 0.3489], ["P", 0.1289, 0.7235, 0.5626], ["P", 0.3544, 0.8299, 0.5958], ["O", 0.0427, 0.7806, 0.6411], ["O", 0.421, 0.8324, 0.4649], ["O", 0.8279, 0.8266, 0.3996], ["O", 0.8479, 0.3552, 0.2235], ["La", 0.9344, 0.6803, 0.3177], ["O", 0.8558, 0.7656, 0.984], ["O", 0.0065, 0.4944, 0.735], ["P", 0.4832, 0.9217, 0.3944], ["O", 0.3689, 0.8304, 0.9343], ["O", 0.9175, 0.1939, 0.3496], ["O", 0.5366, 0.5389, 0.1087], ["O", 0.0494, 0.6231, 0.8923], ["P", 0.1702, 0.7808, 0.1569], ["O", 0.7953, 0.2523, 0.0044], ["O", 0.6392, 0.3334, 0.8657], ["P", 0.3104, 0.2913, 0.2575], ["O", 0.6027, 0.6007, 0.9039], ["O", 0.3042, 0.2445, 0.1296], ["P", 0.9644, 0.2848, 0.2768], ["O", 0.8707, 0.9694, 0.6049], ["O", 0.7468, 0.3723, 0.4245], ["P", 0.2621, 0.7707, 0.9181], ["O", 0.1595, 0.2359, 0.6758], ["O", 0.8604, 0.6466, 0.7797], ["O", 0.4531, 0.1097, 0.664], ["P", 0.6366, 0.5543, 0.0212], ["O", 0.1396, 0.4702, 0.0211], ["P", 0.7558, 0.7388, 0.0707], ["O", 0.8178, 0.5352, 0.3155], ["O", 0.1607, 0.8039, 0.0207], ["O", 0.4715, 0.0242, 0.4441], ["O", 0.2561, 0.3897, 0.7516], ["O", 0.2656, 0.4015, 0.2481], ["O", 0.0729, 0.05, 0.5797], ["P", 0.0557, 0.5185, 0.6031], ["O", 0.4443, 0.7824, 0.6763], ["O", 0.234, 0.9911, 0.3576], ["O", 0.3024, 0.0498, 0.1498], ["P", 0.963, 0.0595, 0.6555], ["La", 0.9805, 0.831, 0.8337], ["O", 0.2543, 0.8713, 0.1851], ["O", 0.6116, 0.8742, 0.3677], ["P", 0.2246, 0.3304, 0.6412], ["P", 0.3685, 0.1421, 0.0848], ["O", 0.4258, 0.5102, 0.712], ["P", 0.2959, 0.9613, 0.2494], ["O", 0.3235, 0.3094, 0.5554], ["O", 0.6533, 0.282, 0.6539], ["P", 0.5872, 0.274, 0.7663], ["O", 0.5869, 0.1575, 0.819], ["O", 0.6921, 0.8812, 0.562], ["P", 0.6937, 0.3247, 0.9915], ["O", 0.7401, 0.612, 0.0672], ["O", 0.581, 0.2978, 0.0767], ["O", 0.1453, 0.6034, 0.618], ["O", 0.4556, 0.2981, 0.2568], ["O", 0.7841, 0.7514, 0.1945], ["P", 0.7503, 0.9401, 0.6578], ["P", 0.8339, 0.4211, 0.3396], ["O", 0.262, 0.7487, 0.5741], ["P", 0.5436, 0.0664, 0.7448], ["O", 0.4568, 0.3137, 0.7654], ["La", 0.5555, 0.7837, 0.8506], ["O", 0.99, 0.5983, 0.1172], ["P", 0.3827, 0.4259, 0.7885], ["La", 0.7519, 0.1932, 0.4782], ["O", 0.6692, 0.0448, 0.6651], ["La", 0.3274, 0.5247, 0.0847], ["P", 0.7311, 0.9049, 0.4241], ["P", 0.0335, 0.5425, 0.0144], ["O", 0.6545, 0.2002, 0.2684], ["O", 0.3777, 0.1372, 0.96], ["O", 0.9288, 0.495, 0.9405], ["O", 0.885, 0.1574, 0.634], ["P", 0.9489, 0.5702, 0.8276], ["O", 0.9725, 0.0129, 0.7792], ["O", 0.2913, 0.655, 0.9381], ["P", 0.556, 0.2308, 0.1945], ["O", 0.492, 0.1348, 0.151], ["O", 0.7421, 0.0179, 0.4035], ["O", 0.7543, 0.8728, 0.7674], ["O", 0.6381, 0.7891, 0.032], ["La", 0.2678, 0.1127, 0.5407], ["O", 0.0667, 0.2724, 0.197], ["O", 0.1297, 0.417, 0.579], ["O", 0.3772, 0.4291, 0.919], ["O", 0.9678, 0.379, 0.3696], ["O", 0.0516, 0.8041, 0.2106], ["O", 0.1024, 0.722, 0.4378], ["O", 0.5312, 0.9723, 0.8221], ["O", 0.2371, 0.679, 0.1832], ["O", 0.2992, 0.9351, 0.6138], ["O", 0.7072, 0.4414, 0.009], ["O", 0.9647, 0.5506, 0.5195], ["O", 0.1905, 0.8039, 0.8138], ["O", 0.4313, 0.9234, 0.2681]]}, "run_times": ["r²SCAN and HSE06 on the channel's crystal in our DFT code (4 atoms): 11 s on 16 vCPUs (Intel Xeon).", "melt, quench and vibrations of the glass with PET-MAD, 6 runs (99 atoms): 812 to 2,364 s each on 4 vCPUs (AMD EPYC, Intel Xeon).", "r²SCAN relaxation of the glass in our DFT code, 6 runs (99 atoms): 220 to 445 s each on 16 vCPUs (AMD EPYC).", "levels of the glass in our DFT code, once with HSE06 and twice with dielectric-dependent PBE0, 6 runs (99 atoms): 234 to 857 s each on 16 vCPUs (AMD EPYC, Intel Xeon).", "melt and quench of the insulator on the channel with PET-MAD, 10 runs (289 atoms): 645 to 1,765 s each on 16 vCPUs (AMD EPYC, Intel Xeon).", "r²SCAN relaxation of the stack in our DFT code, 10 runs (379 atoms): 532 to 1,893 s each on 16 vCPUs (AMD EPYC, Intel Xeon)."]}